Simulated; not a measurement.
{"formula": "Ba4RhCl3", "space_group": "P2/c", "property": "magnetic ground state among collinear orders", "method": {"name": "r²SCAN+rVV10", "program": "dft", "known_error": "On insulators without a U in our tests, it told rightly whether a magnet has a net moment or is an antiferromagnet in 124 of 135, missed measured ordered moments by 0.4 μB on average, and gave an order to 9 of 22 that really have none. Its competing phases and elements may have used any of our builds. Put on one zero, their energies agreed within 0.13 meV per atom in nine of ten, but about one magnetic run in fifty ended in another state."}, "notes": ["The moments are spins alone, and a site's is that within a sphere whose radius is about 0.4 of its atom's shortest bond.", "A label such as Ba2 counts that element's sites, in the structure's order."], "caution": "Some of these results are doubtful; see the notes after them.", "values": {"magnetic_order": "antiferromagnetic", "kind_of_order_is_decided_in_this_method": true, "net_moment_μB_per_formula_unit": 0.0, "site_moments_μB": {"Ba2": [0.01, -0.01], "Rh": [0.04, -0.04]}, "list_of_orders": [{"order": "the ground state's order (spins opposed in all of the Rh–Rh pairs at 4.60 Å)", "energy_meV_per_magnetic_atom": -8.8}, {"order": "an opposed order", "energy_meV_per_magnetic_atom": -6.9}, {"order": "spins opposed in all of the Ba1–Rh pairs at 3.09 Å, half of the Rh–Rh pairs at 4.60 Å and all of the Ba1–Ba1 pairs at 4.82 Å", "energy_meV_per_magnetic_atom": -0.5}, {"order": "parallel spins", "energy_meV_per_magnetic_atom": 0}]}, "structure": {"cell": {"a": 8.066, "b": 9.16, "c": 7.815, "beta": 110.4}, "sites": [["Ba", "4g", 0.2304, 0.1058, 0.4936], ["Ba", "4g", 0.2318, 0.3538, 0.9749], ["Rh", "2e", 0, 0.8611, 0.25], ["Cl", "2e", 0, 0.3838, 0.25], ["Cl", "2f", 0.5, 0.1434, 0.25], ["Cl", "2f", 0.5, 0.6065, 0.25]], "relaxed_in": "r²SCAN+rVV10", "starting_structure": "a calculated one from the Alexandria database"}, "ground_state": {"method": "r²SCAN+rVV10", "program": "dft", "energy_above_hull_meV_per_atom": 41}, "notes_on_the_results": {"notes": ["By their coarse meshes of k-points, the list's energies can be several meV off.", "Spins are opposed in all of the Rh–Rh pairs at 4.66 Å. Each spin is spread over several atoms or lies between them. The spin density's absolute value adds up to 1.13 μB per formula unit, and the moments within atomic spheres, without their signs, to 0.07. The state that counts as parallel spins has a net moment of 0.37 μB per formula unit, though part of that state's own spin density is opposed, so that its absolute value adds up to 0.77. DFT often gives a metal weak moments that the real one lacks, so this one's may not be real.", "This is the lowest state found from 21 collinear starts. The list's distances and energies, per Rh, are from rougher runs with fewer k-points, on the structure relaxed from parallel spins. With the two compared states relaxed and with the full k-points, this state lies 16.4 meV per Rh below parallel spins. Most of the moment lies outside the spheres of the atoms that count as magnetic, so these energies aren't couplings between those atoms' spins. The list leaves out the starts that lost their opposed spins, or that were compared only on other k-points, and some higher states."]}}